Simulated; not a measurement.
{"title": "H• breaking the Si–O back bond of (*O)₂SiF₂, from the O side, on α-cristobalite SiO₂(101) with 4.9 F per nm² (after 1 HF)", "sort": "a radical's attack on a back bond", "process": "chemical etching, by neutral molecules or atoms in a vacuum, with no ions, light or solvent", "equation": "(*O)₂SiF₂ + H(g) → (*O)SiF₂• + *OH", "notation": "A star marks an atom that is bound to the rest of the solid, a dot a dangling bond, and (g) one molecule or atom in the gas.", "surface": "α-cristobalite SiO₂(101) with 4.9 F per nm². The surface had already been through (*O)₃SiF + HF(g) → (*O)₂SiF₂ + *OH. Each earlier step gave the lowest such product that a search found, whatever its barrier.", "molecules": ["H, hydrogen atom"], "series": [{"series": "A radical breaks one of a surface atom's bonds (the surface: α-cristobalite SiO₂(101) with 4.9 F per nm²; the site: 1; the bond: to *O (a back bond); the atom's end groups: F₂; the atom's bonds to the solid: 2; the atom that the radical attacks: its neighbour; the earlier steps: 1 × HF)", "what_changes": "the etchant", "here": "H"}, {"series": "A radical breaks one of a surface atom's bonds (the etchant: H; the surface: α-cristobalite SiO₂(101) with 4.9 F per nm²; the site: 1; the bond: to *O (a back bond); the atom's end groups: F₂; the atom's bonds to the solid: 2; the earlier steps: 1 × HF)", "what_changes": "the atom that the radical attacks", "here": "its neighbour"}, {"series": "A radical breaks one of a surface atom's bonds (the etchant: H; the atom's end groups: F₂; the atom's bonds to the solid: 2; the atom that the radical attacks: its neighbour; the earlier steps: 1 × HF; the kind of bond: one to the solid)", "what_changes": "the surface and its site", "here": "α-cristobalite SiO₂(101) with 4.9 F per nm²; site 1; (*O)₂SiF₂; bond to *O (a back bond)"}, {"series": "A radical breaks one of a surface atom's bonds (the etchant: H; the surface: α-cristobalite SiO₂(101) with 4.9 F per nm²; the site: 1; the atom's end groups at first: F; the atom that the radical attacks: its neighbour; the kind of bond: one to the solid; the earlier steps' gas: HF)", "what_changes": "the number of earlier steps on that atom", "here": "1, (*O)₂SiF₂, bond to *O (a back bond)"}], "method": {"slab": "The slab was cut from the bulk crystal, with two sheets of tetrahedra. Its lowest layers are held at the bulk's places, and their cut bonds are capped with H. Its top was annealed with the learned potential PET-MAD-S 1.6, and r²SCAN+rVV10 then chose among several forms. For this record DFT relaxed all but the 40 held atoms of the slab's 106 (Si₃₂H₉O₅₆F₉), in a periodic cell of 12.86 by 12.86 Å at 99° (1.63 nm²) that is 22.5 Å high. The cell's sides and the held atoms' places were set beforehand, with our DFT code, another plane-wave PAW code.", "dft": "Plane-wave PAW DFT in VASP 6.6.1, with a cutoff of 500 eV, the Γ point alone, Gaussian smearing of 0.01 eV and a dipole correction. Each gas is one molecule in a box, at the same cutoff. The PAW datasets are VASP's F_GW_new, H_GW, O_GW_new and Si, whose projectors are applied in real space on slabs. Structures were converged on r²SCAN+rVV10's own forces, to 0.03 eV/Å unless a doubt says otherwise, by our optimiser, in which a learned potential only chooses the next point. Each energy is then a single point from a fresh start, with its total moment held at a whole number. Where a closed shell on a slab had orbitals that polarise easily, or a narrow gap, a start with opposed moments was tried too, and a triplet if that won, if the gap was narrow or, in r²SCAN+rVV10, if one atom had filled and empty levels close together. A molecule with a small gap was tried at other total moments. Other methods began from r²SCAN+rVV10's moments, and on a slab kept an open shell's total. The lowest state is given, and that search can miss a lower one. The values in HSE06-D3(BJ), rev-vdW-DF2 and RPBE are such single points on r²SCAN+rVV10's structures, and not those methods' own minima or saddles. RPBE has no dispersion term, so can put a state that dispersion binds, as it does a large adsorbed molecule, far too high. Short launches in RPBE start each run, seed its spins, and print the charges of r²SCAN+rVV10's orbitals, which they then hold still. Their energies and forces, of which VASP can warn, aren't used. HSE06's exact exchange is on VASP's coarser grid (PRECFOCK = Fast), which by an estimate puts about 1% of such cases off by 0.02 to 0.05 eV, or over 10% of a small value.", "search": "Paths were searched with the potential PET-MAD (PET-MAD-S 1.6, learned from r²SCAN without spin), with D3(BJ) added. From 2 choices of reacting atoms it relaxed 112 poses with the bonds half made, tried to climb from 20 of them to saddles, and drove the bonds from 10 other starts, and found 10 paths, repeats included. One of the lowest paths was then tried in DFT. A path, or another reaction altogether, may exist. Beside those counts, a second search from 40 new starts, with another learned potential, offered DFT two further paths. Paths that begin after some other reaction were refused. Products with no other broken bond were also sought from every side of the bond. In a further try DFT led the etchant to the bond along 5 open lines, which PET-MAD had helped to choose. On a line, one of the etchant's atoms was held near points 0.2 Å apart while the rest relaxed roughly, and was then let go. Saddles were sought freely from the humps of any line that ended as asked. Of 5 starts, none gave the step's new bonds with no other change, and none took the etchant to another atom or bond. The adsorbed complex was relaxed from a minimum that this try or an earlier search had met.", "zero_point_terms": "They are harmonic, from the vibrations of 7 atoms at and around the reacting bonds, with all the others held. DFT's are from central differences of 0.03 Å, which soften the turning of an X–H, so that a free H₂'s or HF's reads up to about 200i cm⁻¹. "}, "known_errors": ["For five abstractions of H from silanes and germane by H or Br atoms in the gas, whose measured activation energies are 0.03 to 0.22 eV, r²SCAN+rVV10 and HSE06-D3(BJ) gave no barrier, and CCSD(T) on r²SCAN+rVV10's paths was 67% too low, so all missed our mark. The highest step of one atom's removal didn't predict the measured activation energies of eight whole etches of Si and SiO₂, and missed our mark. Three of those, all by halogens or their atoms, had a stage for which no path to a stable product was found, and the other five were off by 0.8 eV on average (about 80%). These checks, and any counts of repeated searches, are from calculations in our DFT code, another code. The quickest 26 of 28 steps that were searched afresh in both codes had the same sort of outcome, though in one a search found only a part of the path. Their r²SCAN+rVV10 barriers and other energies differed by a mean 0.018 eV (under 2%), and by at most 0.05 eV but for two reaction energies (0.13 and 0.28 eV), whose searches probably found different products. The other 2 weren't compared.", "In a random 44 steps with a whole barrier, a harder search from another seed moved that by a mean 0.04 eV (3%), and lowered no highest saddle by over 0.05 eV, but in two it found only a barrier 0.3 or 0.5 eV (5 or 48%) higher. Of eight with a partial or stray path, it lowered one by 1.05 eV (75% of those barriers' mean). Of 11 with no barrier, it gave a saddle in one. ", "Energies are electronic ones, extrapolated to no smearing, with no zero-point, thermal or entropy terms and no spin–orbit coupling. They hold for this slab and coverage, and the slab's size wasn't varied for this case.", "A surface that earlier steps prepared may not be in its lowest form. ", "So the lack of a path doesn't show that this step is hard."], "doubts": ["Semilocal DFT spreads an unpaired electron too widely, which usually lowers a radical's barriers, and can remove them.", "Some of these results are doubtful; see the notes after them."], "reacting_bonds": {"mechanism_searched": "The radical binds to O, and the bond parts. An attack on the bond's other atom is another step.", "where_the_product's_search_began": "directly", "bonds_to_form": ["O78–H107"], "bonds_to_break": ["Si81–O78"]}, "outcome": "No path for this step was found, so the barrier is unknown. The search ended thus: “The search hadn't ended after 519 DFT calculations.” The product is the lowest that a separate search with the potential found, relaxed by DFT.", "values": [{"quantity": "barrier", "definition": "No path was found.", "eV": null}, {"quantity": "adsorption energy", "definition": "The energy of the adsorbed complex less that of the reactants apart. It's negative where the gas binds, before it reacts. Only places near the reacting sites were searched.", "eV": {"r²SCAN+rVV10": -0.08, "HSE06-D3(BJ)": -0.04, "rev-vdW-DF2": -0.07, "RPBE": 0.08}}, {"quantity": "reaction energy, with further reactions", "definition": "The energy of the surface after the step less that of the reactants apart. It's negative where the step releases energy. It isn't that of the equation as written, since other bonds have changed too (in the surface after the step, O57–H106 parted).", "eV": {"r²SCAN+rVV10": 0.29, "HSE06-D3(BJ)": 0.34, "rev-vdW-DF2": 0.32, "RPBE": 0.54}}], "states": {"about": "All of these are r²SCAN+rVV10's, unless a key names another method. An atom's number is its place in the cell, and a bonded neighbour is any atom within about 1.3 times the sum of the covalent radii, which at a saddle can be a mere contact. Energies count from the surface before the step, with any arriving gas far away. Stiff vibrations are the harmonic ones above 1300 cm⁻¹, of the atoms around the reacting bonds alone. An atom's moment is that within its Voronoi cell. A slab's gap and edges are those of the whole thin slab at its k-points, surface states and underside included, so they aren't the material's own. The dipole is the whole cell's, and is positive where its positive end is on top. Bader's charges are from VASP's smooth valence density, in basins that critic2 found, and in tests lay up to 0.23 e from those of our DFT code (about 6% of Si's, and 10% of H's). ", "in_order": [{"state": "the surface before the step", "is": "a minimum", "lengths_Å": {"Si81–O78": 1.59}, "bonded_neighbours_Å": {"O78": "Si81 1.59, Si54 1.61", "Si81": "F101 1.57, F105 1.58, O78 1.59, O85 1.60"}, "bader_charges_e": {"O78": -1.63, "Si81": 3.28}, "gap_eV": {"r²SCAN+rVV10": 6.99, "HSE06-D3(BJ)": 8.18}, "band_edges_from_the_vacuum_eV": {"r²SCAN+rVV10": {"highest_filled": -9.26, "lowest_empty": -2.27}, "HSE06-D3(BJ)": {"highest_filled": -10.19, "lowest_empty": -2.01}}, "dipole_e_Å": -0.99, "angles_deg": {"Si81–O78–Si54": 168}}, {"state": "the arriving gas", "is": "an atom of H", "bonded_neighbours_Å": {"H107": "none"}, "bader_charges_e": {"H107": 0.0}, "moments_muB": {"molecule": 1.0, "H107": 1.0}}, {"state": "the adsorbed complex", "is": "a minimum off the path, the lowest that was found with the gas whole, which may lie at another site", "energy_eV": -0.08, "lengths_Å": {"H107–Si83": 3.29, "H107–Si76": 3.37}, "bonded_neighbours_Å": {"Si76": "F100 1.57, O70 1.61, O65 1.61, O52 1.61", "Si83": "F103 1.57, O87 1.61, O77 1.61, O59 1.62", "H107": "none"}, "bader_charges_e": {"Si76": 3.26, "Si83": 3.26, "H107": 0.01}, "moments_muB": {"cell": 1.0, "H107": 0.96}, "gap_eV": {"r²SCAN+rVV10": 5.13, "HSE06-D3(BJ)": 6.91}, "dipole_e_Å": -0.99}, {"state": "the surface after the step", "is": "a minimum", "energy_eV": 0.29, "lengths_Å": {"O78–H107": 0.96, "Si81–O78": 2.88}, "stiff_vibrations_per_cm": [3783], "bonded_neighbours_Å": {"O78": "H107 0.96, Si54 1.61", "Si81": "F105 1.57, F101 1.58, O85 1.60, O57 1.62", "H107": "O78 0.96"}, "bader_charges_e": {"O78": -1.48, "Si81": 3.27, "H107": 0.68}, "moments_muB": {"cell": 1.0, "H106": 0.94}, "gap_eV": {"r²SCAN+rVV10": 5.08, "HSE06-D3(BJ)": 7.0}, "band_edges_from_the_vacuum_eV": {"r²SCAN+rVV10": {"highest_filled": -8.8, "lowest_empty": -3.71}, "HSE06-D3(BJ)": {"highest_filled": -9.48, "lowest_empty": -2.48}}, "dipole_e_Å": -0.97, "other_bonds_since_the_reactants": "O57–Si81 formed, and O57–H106 parted"}]}, "structures": {"about": "Positions in Å of the reacting groups and the atoms that hold them, with the vacuum along +z. The minima and saddles are r²SCAN+rVV10's. The slab is periodic in its plane, so two bonded atoms may be printed a cell apart.", "the surface before the step": "Si54 4.69 0.41 11.32; O57 7.20 -1.89 11.67; O78 5.87 0.65 12.39; Si81 7.02 0.54 13.48; O85 8.50 0.62 12.87; F101 6.83 1.68 14.54; F105 6.87 -0.84 14.24", "the surface after the step": "Si54 4.84 0.46 11.35; O57 7.65 -1.85 12.12; O78 6.17 0.87 12.16; Si81 8.03 -0.94 13.40; O85 8.82 0.37 12.94; F101 6.73 -0.58 14.22; F105 8.91 -1.73 14.44; H107 6.11 0.99 13.11"}, "notes_on_the_results": {"doubts": ["On the surface after the step, a further molecule has come loose.", "By the surface after the step, O57–H106 parted too. The equation doesn't show that, and the energies include it."]}, "run_times": ["search for the lowest product with the learned potential PET-MAD and D3(BJ), 2 runs (106 to 107 atoms): 309 to 407 s each on 16 vCPUs (AMD EPYC).", "r²SCAN+rVV10 relaxation in VASP, with the learned potential PET-MAD choosing the steps, 4 runs (104 to 106 atoms): 489 to 650 s each on 16 vCPUs (AMD EPYC).", "r²SCAN+rVV10 single point in VASP, after a rough start in RPBE, 12 runs (104 to 107 atoms): 213 to 1,036 s each on 32 vCPUs (AMD EPYC, Intel Xeon).", "r²SCAN+rVV10 relaxation of a molecule in VASP, with the learned potential PET-MAD choosing the steps, 2 runs (1 to 2 atoms): 103 to 112 s each on 8 vCPUs (AMD EPYC).", "r²SCAN+rVV10 single point of a molecule in VASP, after a rough start in RPBE, 2 runs (1 to 2 atoms): 94 to 146 s each on 8 vCPUs (AMD EPYC).", "relaxations with the learned potential PET-MAD and D3(BJ) (106 atoms): 180 s on 8 vCPUs (Intel Xeon).", "search for the step's paths with the learned potential PET-MAD and D3(BJ) (107 atoms): 3,139 s on 16 vCPUs (AMD EPYC).", "starts for a second search with the learned potential PET-MAD and D3(BJ) (107 atoms): 501 s on 8 vCPUs (AMD EPYC).", "searches for saddles and their ends with a learned potential, and not DFT (107 atoms): 69 s on one shared H100.", "single points on a second search's paths with the learned potential PET-MAD and D3(BJ) (107 atoms): 45 s on 4 vCPUs (Intel Xeon).", "r²SCAN+rVV10 relaxation in VASP, with the learned potential PET-MAD choosing the steps, 8 runs (106 to 107 atoms): 254 to 2,953 s each on 32 vCPUs (AMD EPYC, Intel Xeon).", "r²SCAN+rVV10 search for saddles and their ends in VASP, with the learned potential PET-MAD choosing the steps (107 atoms): 86,472 s on 32 vCPUs (Intel Xeon).", "rev-vdW-DF2 single point of a molecule in VASP, after a rough start in RPBE (1 atoms): 72 s on 8 vCPUs (AMD EPYC).", "RPBE single point of a molecule in VASP, after a rough start in RPBE (1 atoms): 32 s on 8 vCPUs (Intel Xeon).", "HSE06-D3(BJ) single point of a molecule in VASP, after a rough start in RPBE (1 atoms): 55 s on 8 vCPUs (AMD EPYC).", "rev-vdW-DF2 single point in VASP, after a rough start in RPBE, 4 runs (106 to 107 atoms): 163 to 640 s each on 16 vCPUs (AMD EPYC, Intel Xeon).", "RPBE single point in VASP, after a rough start in RPBE, 4 runs (106 to 107 atoms): 226 to 351 s each on 16 vCPUs (AMD EPYC, Intel Xeon).", "HSE06-D3(BJ) single point in VASP, after a rough start in RPBE, 4 runs (106 to 107 atoms): 393 to 642 s each on 32 vCPUs (Intel Xeon).", "r²SCAN+rVV10 force constants by finite differences in VASP, 4 runs (106 to 107 atoms): 2,734 to 6,154 s each on 32 vCPUs (AMD EPYC, Intel Xeon).", "r²SCAN+rVV10 force constants by finite differences in VASP (1 atoms): 307 s on 8 vCPUs (AMD EPYC).", "search for open lines to the bond with the learned potential PET-MAD and D3(BJ) (107 atoms): 320 s on 16 vCPUs (AMD EPYC).", "r²SCAN+rVV10 search for a direct attack in VASP, with the learned potential PET-MAD choosing the steps, 5 runs (107 atoms): 3,540 to 8,609 s each on 32 vCPUs (AMD EPYC, Intel Xeon).", "search for an intact product with the learned potential PET-MAD and D3(BJ) (107 atoms): 316 s on 16 vCPUs (Intel Xeon)."]}